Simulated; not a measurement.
{"formula": "InAlSb2", "space_group": "I-42d", "property": "point defect", "of": {"defect": "Sb on Al's site"}, "method": {"name": "HSE06 supercell at one k-point, with the atoms held where r²SCAN+rVV10 left them after a search in PBEsol, and corrected for its size", "program": "VASP 6.6.1, with our DFT code for the band gap and the permittivities, and pydefect 0.10.1 for the correction", "known_error": "This sort of defect wasn't checked systematically, but donors' levels deeper than 0.1 eV were 0.3 eV from measured ones on average, and anion vacancies' 0.5 eV."}, "notes": ["Charges from +2 to −4 were calculated, in a supercell of 48 atoms whose images lie 11.8 Å apart. There, at one mean-value k-point, away from Γ, VASP relaxed 23 defect structures with PBEsol, and then, with r²SCAN+rVV10, the best at each charge that the defect held. A relaxation stops, often at its first step in the second functional, once it is predicted to gain under 4 meV more in the first or 8 meV in the second, and that gain is counted. One that runs out of steps may have up to 50 meV left. The size correction (after Kumagai and Oba) uses a static permittivity of 13.6 to 13.8 by axis.", "Only the nearest neighbours are listed, so longer bonds may be left out.", "The remaining notes are on the crystal's structure and ground state.", "Without spin–orbit coupling, a narrow gap in r²SCAN+rVV10 of a compound of Sb, Te, Hg or Tl can be too wide as well as too narrow.", "With spin–orbit coupling a gap in r²SCAN+rVV10 is usually too narrow, so it needn't be nearer the real one than the gap without."], "caution": "Some of these results are doubtful; see the notes after them.", "values": {"host_band_gap_eV": 1.33, "stable_charges": [2, 1, 0], "transition_levels": [{"charges": "+2/+1", "above_valence_band_eV": 0.55, "below_conduction_band_eV": 0.78}, {"charges": "+1/0", "above_valence_band_eV": 0.96, "below_conduction_band_eV": 0.37}]}, "structure": {"cell": {"a": 6.335, "c": 12.634}, "sites": [["In", "4a", 0, 0, 0], ["Al", "4b", 0, 0, 0.5], ["Sb", "8d", 0.271, 0.25, 0.125]], "relaxed_in": "r²SCAN+rVV10", "starting_structure": "a calculated one from the Alexandria database"}, "ground_state": {"method": "r²SCAN+rVV10", "program": "our DFT code", "energy_above_hull_meV_per_atom": 0, "magnetic_order": "none"}, "notes_on_the_results": {"notes": ["VASP then ran HSE06 on five of the defect's structures and on the perfect cell, with the atoms held. Those are the states that were stable in r²SCAN or might become so, and the hybrid hasn't tested any other charge. The valence-band top is the perfect cell's highest level, moved by r²SCAN's step from its k-point to the true top, and the gap of 1.3 eV is HSE06's by our DFT code. These values leave out spin–orbit coupling, which narrows the ground state's gap by 0.20 eV.", "As the Fermi level rises through the gap, the defect's charge goes from +2 to +1, then 0. (+2/+1) lies 0.55 eV above the valence-band top and 0.78 eV below the conduction-band bottom. (+1/0) lies 0.96 eV above the valence-band top and 0.37 eV below the conduction-band bottom. No negative state was found to be stable in the gap (though the crossing (0/−1) lies only 0.19 eV inside the conduction band).", "Counting from the valence-band top, the study from r²SCAN+rVV10's energies, in the same gap, has (+2/+1) at 0.43 eV; (+1/0) at 0.81 eV.", "At a charge of +2, it has 4 Sb at 2.84 Å, where Al had 4 Sb at 2.67 Å. At a charge of +1, with one unpaired electron and 80% of the atoms' spin on five Sb, it has 4 Sb at 2.89 Å, where Al had 4 Sb at 2.67 Å. At a charge of 0, it has 3 Sb at 2.82 to 2.84 Å, 1 Al at 3.37 Å and 1 In at 3.41 Å, where Al had 4 Sb at 2.67 Å (of which 1 Sb is now 3.94 Å away), and lies 1.7 Å off the site.", "At a charge of −4 at least one starting structure didn't settle, or rearranged the whole cell, and is left out."]}, "run_times": {"this_property": ["Our DFT code, r²SCAN single point, 2 runs (8 atoms): 6 s (36 k-points) and 11 s (147 k-points) on 4 vCPUs (AMD EPYC).", "Our DFT code, r²SCAN single point with band energies, 3 runs (8 atoms): from 6 s (36 k-points, bands at 7 k-points) to 11 s (36 k-points, bands at 39 k-points) on 4 vCPUs (AMD EPYC), summing to 26 s.", "Our DFT code, HSE06 single point with band energies (8 atoms, 75 k-points, bands at 2 k-points): 57 s on 16 vCPUs (AMD EPYC).", "Our DFT code, r²SCAN DFPT Γ-point phonons, permittivity and Born charges with their ground state (8 atoms, 5×5×5 k-mesh, further k-points of its own for the field's response): 41 s on 16 vCPUs (AMD EPYC).", "pydefect, finite-size charge corrections, 29 runs: 2 to 3 s each on 4 vCPUs (AMD EPYC), summing to 65 s.", "Its runs, timed or not, include those on the perfect crystal, and the semilocal search for the defect's structures."]}}